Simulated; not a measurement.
{"formula": "BaAg4Cu3F12", "space_group": "Im-3", "property": "infrared spectrum", "method": {"name": "r²SCAN, from the harmonic vibrations at Γ and the Born charges, with those charges from Berry phases, and with the electronic permittivity in HSE06", "program": "dft", "known_error": "In our tests of r²SCAN on 200 measured infrared and Raman lines of 41 crystals, half of the frequencies were within 1.6% and nine in ten within 7%, soft ones worst, but no intensity was compared with a measurement; none of those tests was on a magnet."}, "notes": ["In our tests HSE06's electronic permittivity was 5% below the measured one in MnO, and 7 to 25% below PBEsol+U's in four oxides.", "By symmetry, the optical modes are 2Ag + 2Eg + 4Tg, seen in Raman spectra alone; 11Tu, seen in infrared spectra alone; and 2Au + 2Eu, seen in neither.", "Only a few kinds of bond are examined in naming a mode's motion, so it may also stretch others.", "The lines are at their harmonic, transverse frequencies, and a negative one is imaginary. Stability away from Γ wasn't calculated. Intensities are areas, averaged over directions and for a mole of the formula as it's written. A relative one has the largest as 100, and is null where symmetry forbids the line. Only the main shares of the kinetic energy are given.", "The remaining notes are on the crystal's structure and ground state.", "r²SCAN can choose the wrong magnetic order, or give one to a crystal that really has none."], "caution": "Some of these results are doubtful; see the notes after them.", "values": {"infrared_active_lines": 11, "strongest_line_cm-1": null, "as_calculated_for_the_unstable_structure": {"strongest_line_cm-1": 476, "its_intensity_km_per_mol": 932, "total_intensity_km_per_mol": 3489, "highest_polar_longitudinal_frequency_cm-1": 515, "lines": [{"frequency_cm-1": -92, "symmetry": "Tg", "relative_intensity": null, "raman_active": true, "kinetic_energy": "F 100%", "motion": "turns CuF₄ groups"}, {"frequency_cm-1": -61, "symmetry": "Tu", "relative_intensity": 21, "raman_active": false, "kinetic_energy": "F 35%, Ba 24%, Ag 22%"}, {"frequency_cm-1": -32, "symmetry": "Tu", "relative_intensity": 15, "raman_active": false, "kinetic_energy": "F 36%, Ag 34%, Cu 30%", "motion": "shifts CuF₄ groups"}, {"frequency_cm-1": 26, "symmetry": "Eu", "relative_intensity": null, "raman_active": false, "kinetic_energy": "Ag 86%"}, {"frequency_cm-1": 37, "symmetry": "Au", "relative_intensity": null, "raman_active": false, "kinetic_energy": "Ag 86%"}, {"frequency_cm-1": 54, "symmetry": "Tu", "relative_intensity": 6, "raman_active": false, "kinetic_energy": "Ba 56%, Ag 16%, F 15%"}, {"frequency_cm-1": 112, "symmetry": "Tu", "relative_intensity": 7, "raman_active": false, "kinetic_energy": "Ag 59%, F 38%"}, {"frequency_cm-1": 126, "symmetry": "Tu", "relative_intensity": 17, "raman_active": false, "kinetic_energy": "Ag 46%, Cu 44%"}, {"frequency_cm-1": 131, "symmetry": "Tu", "relative_intensity": 11, "raman_active": false, "kinetic_energy": "Ag 50%, Cu 37%"}, {"frequency_cm-1": 175, "symmetry": "Tg", "relative_intensity": null, "raman_active": true, "kinetic_energy": "F 100%", "motion": "turns CuF₄ groups"}, {"frequency_cm-1": 193, "symmetry": "Tu", "relative_intensity": 0, "raman_active": false, "kinetic_energy": "F 47%, Cu 34%, Ag 18%", "motion": "bends CuF₄ groups"}, {"frequency_cm-1": 221, "symmetry": "Eg", "relative_intensity": null, "raman_active": true, "kinetic_energy": "F 100%", "motion": "bends CuF₄ groups"}, {"frequency_cm-1": 246, "symmetry": "Ag", "relative_intensity": null, "raman_active": true, "kinetic_energy": "F 100%", "motion": "bends CuF₄ groups"}, {"frequency_cm-1": 254, "symmetry": "Tg", "relative_intensity": null, "raman_active": true, "kinetic_energy": "F 100%", "motion": "turns CuF₄ groups"}, {"frequency_cm-1": 258, "symmetry": "Au", "relative_intensity": null, "raman_active": false, "kinetic_energy": "F 86%", "motion": "bends CuF₄ groups"}, {"frequency_cm-1": 268, "symmetry": "Eu", "relative_intensity": null, "raman_active": false, "kinetic_energy": "F 86%", "motion": "bends CuF₄ groups"}, {"frequency_cm-1": 269, "symmetry": "Tu", "relative_intensity": 13, "raman_active": false, "kinetic_energy": "F 63%, Cu 33%", "motion": "bends CuF₄ groups"}, {"frequency_cm-1": 291, "symmetry": "Tu", "relative_intensity": 89, "raman_active": false, "kinetic_energy": "F 88%", "motion": "bends CuF₄ groups"}, {"frequency_cm-1": 343, "symmetry": "Tg", "relative_intensity": null, "raman_active": true, "kinetic_energy": "F 100%", "motion": "stretches Cu–F antisymmetrically"}, {"frequency_cm-1": 449, "symmetry": "Eg", "relative_intensity": null, "raman_active": true, "kinetic_energy": "F 100%", "motion": "stretches Cu–F symmetrically"}, {"frequency_cm-1": 451, "symmetry": "Tu", "relative_intensity": 95, "raman_active": false, "kinetic_energy": "F 65%, Cu 35%", "motion": "stretches Cu–F antisymmetrically"}, {"frequency_cm-1": 452, "symmetry": "Ag", "relative_intensity": null, "raman_active": true, "kinetic_energy": "F 100%", "motion": "stretches Cu–F symmetrically"}, {"frequency_cm-1": 476, "symmetry": "Tu", "relative_intensity": 100, "raman_active": false, "kinetic_energy": "F 68%, Cu 32%", "motion": "stretches Cu–F antisymmetrically"}]}}, "structure": {"cell": {"a": 8.419}, "sites": [["Ag", "8c", 0.25, 0.25, 0.25], ["Ba", "2a", 0, 0, 0], ["Cu", "6b", 0, 0.5, 0.5], ["F", "24g", 0, 0.1493, 0.3318]], "relaxed_in": "r²SCAN", "starting_structure": "a calculated one from the Alexandria database"}, "ground_state": {"method": "r²SCAN", "program": "dft", "energy_above_hull_meV_per_atom": 92, "magnetic_order": "ferromagnetic", "kind_of_order_is_decided_in_this_method": false}, "notes_on_the_results": {"notes": ["The second strongest line, at 451 cm⁻¹, is 95% as strong as the strongest, so a small error could make them change places. No line or strength counts as a value, since the structure is unstable.", "The Born charges, as means over directions and each element's atoms, are 1.33 for Ag, 2.80 for Ba, 1.81 for Cu and −1.13 for F. A line's dipole needn't follow from the mean Born charges, since their principal values run from 0.99 to 1.50 for Ag, from 0.67 to 2.62 for Cu and from −1.60 to −0.77 for F.", "An imaginary frequency means that in r²SCAN the crystal would distort along that vibration. Moving the atoms along the vibration at 92i cm⁻¹ would lower the space group to R-3 or C2/m, or further, depending on how its components are combined.", "The remaining notes are on the crystal's structure and ground state.", "The magnetic order is undecided, since the lowest states are too close to rank with confidence.", "The gap depends on the order: in r²SCAN and on the same k-points, another state, with opposed spins and no net moment, has a gap that is 0.12 eV wider.", "Without a U, the gap in r²SCAN of a compound with moments on an open d shell can be several times too narrow."]}, "run_times": {"this_property": ["r²SCAN finite-difference Γ-point phonons with their ground state (20 atoms, 5×5×5 k-mesh, spin-polarised): 5.0 min on 16 vCPUs (Intel Xeon).", "r²SCAN single point with Berry-phase polarisation (20 atoms, 5×5×5 k-mesh, spin-polarised): 25 s on 4 vCPUs (Intel Xeon).", "r²SCAN single point with Berry-phase polarisation, 8 runs (20 atoms, 5×5×5 k-mesh, spin-polarised): 34 to 87 s each on 16 vCPUs, summing to 6.2 min.", "HSE06 single point (20 atoms, 3×3×3 k-mesh, spin-polarised): 29 s on 16 vCPUs (AMD EPYC).", "HSE06 DFPT permittivity and Born charges with their ground state (20 atoms, 3×3×3 k-mesh, further k-points of its own for the field's response, spin-polarised): 3.5 min on 32 vCPUs (Intel Xeon).", "Together these used 5.0 vCPU-hours."]}}